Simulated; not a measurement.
{"formula": "Na2PaSnTe4", "space_group": "P2/m", "property": "effective masses", "method": {"name": "r²SCAN+rVV10 without spin–orbit coupling or phonons, as the bare bands' conductivity masses, averaged over each edge's carriers at 300 K", "program": "The DFT code and BoltzTraP2 26.3.1", "known_error": "Our tests don't cover masses that fail their checks, or that are from a gap under 0.1 eV."}, "notes": ["Values are capped at 50 mₑ. A heavier mass is only rough, and the interpolation's noise can make it far too light.", "In reality an actinide's 5f bands are much changed by spin–orbit coupling and by correlation, which are left out, so the figures for any edge that is made of them are only a rough guide.", "The remaining notes are on the crystal's structure and ground state.", "Few compounds of Pa have been made, so a missing competing phase is likelier than usual.", "A partly filled 5f shell has several states in r²SCAN, and a calculation can end in one that is up to 0.1 eV per atom above the lowest, with another gap and another ranking of the magnetic orders. In our tests, r²SCAN's volumes for metals with moments on uranium, plutonium or americium ran from 6% too small to 15% too large.", "The ground state's moments on protactinium are the spins alone, without the orbital moments that spin–orbit coupling brings. The real moments on protactinium, and their order, may be quite different, and in many such metals they vanish.", "r²SCAN+rVV10 can choose the wrong magnetic order, or give one to a crystal that really has none."], "caution": "Some of these results are doubtful; see the notes after them.", "structure": {"cell": {"a": 7.722, "b": 4.443, "c": 7.911, "beta": 108.65}, "sites": [["Na", "1a", 0, 0, 0], ["Na", "1f", 0, 0.5, 0.5], ["Pa", "1e", 0.5, 0.5, 0], ["Sn", "1g", 0.5, 0, 0.5], ["Te", "2m", 0.2623, 0, 0.7574], ["Te", "2n", 0.2639, 0.5, 0.2444]], "relaxed_in": "r²SCAN+rVV10", "starting_structure": "a calculated one from the Alexandria database"}, "values": {"electron_mass_mₑ": null, "hole_mass_mₑ": null}, "ground_state": {"method": "r²SCAN+rVV10", "program": "dft", "energy_above_hull_meV_per_atom": 27, "magnetic_order": "ferromagnetic", "kind_of_order_is_decided_in_this_method": false}, "notes_on_the_results": {"notes": ["Carrier masses, by BoltzTraP2 on the DFT code's bands in r²SCAN+rVV10 without spin–orbit coupling, whose gap is 0.09 eV. They are averaged over the carriers in all of a band edge's valleys at 300 K, with one relaxation time. Below, k is in the reciprocal axes of the conventional cell. The figures in these notes are only a guide, and aren't given as values.", "Electrons, whose edge lies at Γ: 1.22 mₑ along b, 2.49 at 8° from the normal to the ab plane and 6.43 at 8° from a, with a harmonic mean of 2.18. Their density-of-states mass, that of one band with both spins which would hold as many carriers as all their valleys do, is 1.89 mₑ. At the edge's own wavevector, the next band of its spin lies 0.13 eV higher. Among the states within 0.1 eV of the edge, that vertical distance falls to about 0.01 eV. The other spin's edge lies about 0.37 eV higher.", "Holes, whose edge lies at the zone-boundary point k = (0.5, 0, −0.5): 0.17 mₑ along b, 4.81 along c and 140 normal to the bc plane, with a harmonic mean of 0.50. Their density-of-states mass, that of one band with both spins which would hold as many carriers as all their valleys do, is 1.49 mₑ. At the edge's own wavevector, the next band of its spin lies 0.89 eV lower. Among the states within 0.1 eV of the edge, that vertical distance falls to about 0.73 eV. The other spin's edge lies about 0.78 eV lower.", "With a gap under 0.1 eV the masses are unsure, since a slight error in the levels could close it, or change a light mass greatly.", "The remaining notes are on the crystal's structure and ground state.", "The magnetic order is undecided, since the lowest states are too close to rank with confidence.", "In r²SCAN+rVV10, a gap as narrow as this crystal's is often half the real one, or less."]}, "run_times": {"this_property": ["r²SCAN+rVV10 single point with band energies, 6 runs (8 atoms, 392 k-points, spin-polarised): from 43 s (bands at 72 k-points) to 1.8 min (bands at 28 k-points) on 16 vCPUs (Intel Xeon), summing to 7.2 min.", "BoltzTraP2, band interpolation and Boltzmann transport (8 atoms, 8 bands, 613 irreducible k-points): 26 s on 4 vCPUs (AMD EPYC).", "Together these used 1.9 vCPU-hours."]}}